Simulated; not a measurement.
{"series": "A molecule breaks one of a surface atom's bonds (the etchant: HF; the proton's relay: none; the surface: α-cristobalite SiO₂(101) with 4.9 NH₂ per nm²; the site: 1; the bond: to *O (a back bond); the atom's bonds to the solid: 3)", "what_changes": "the atom's end groups", "about": "These values are gathered from the members' own records, and the series may have further members that aren't given here. A pair of members is compared in the methods that have both. The methods disagree on it if two put it in opposite orders, each by more than any stated margin, and it's otherwise too close to tell if one is within that margin. Signs are counted likewise. A percentage is null where the mean size is within the margin. Agreement between methods doesn't show that they're right.", "quantities": [{"quantity": "the adsorption energy, in eV", "methods_and_checks": ["Plane-wave PAW DFT on slabs in VASP 6.6.1, with no zero-point terms. A learned potential proposed the structures, r²SCAN+rVV10 converged them, and any other method is a single point on those. Where 17 saddles from the same search were set against experiments, mostly for small molecules on silicon and metals, r²SCAN+rVV10's energy from the gas was off by 0.38 eV on average (70% of their mean size), and too low in 16. Against seven measured activation energies of eliminations from silanes, halodisilanes and germanes in the gas, r²SCAN+rVV10 with zero-point terms was off by 0.18 eV on average (8%), and missed our mark on the changes between like reactions (0.28 eV off, or about 100% of their mean size). On those molecules ωB97M-V (7%) and CCSD(T) (5%) met our marks. The highest step of one atom's removal didn't predict the measured activation energies of eight whole etches of Si and SiO₂, and missed our mark. Three of those, all by halogens or their atoms, had a stage for which no path to a stable product was found, and the other five were off by 0.8 eV on average (about 80%). These checks, and any counts of repeated searches, are from calculations in our DFT code, another code. The quickest 26 of 28 steps that were searched afresh in both codes had the same sort of outcome, though in one a search found only a part of the path. Their r²SCAN+rVV10 barriers and other energies differed by a mean 0.018 eV (under 2%), and by at most 0.05 eV but for two reaction energies (0.13 and 0.28 eV), whose searches probably found different products. The other 2 weren't compared. RPBE has no dispersion term, so can put a state that dispersion binds, as it does a large adsorbed molecule, far too high. The methods' agreement is therefore also counted without it. A value “on a cluster” is a hybrid's on the slab, corrected to the named method on a cluster that is cut from it, and so isn't independent of that hybrid's."], "members": [{"member": "(NH₂)", "note": "Its own record lists a doubt. Its path starts with one bond already parted, for which no saddle was located.", "r²SCAN+rVV10": -0.71, "CCSD(T) on a cluster": -0.63, "HSE06-D3(BJ)": -0.65, "rev-vdW-DF2": -0.65, "RPBE": -0.43, "ωB97M-V on a cluster": -0.66}, {"member": "F", "note": "Its own record lists a doubt.", "r²SCAN+rVV10": -0.68, "CCSD(T) on a cluster": -0.62, "HSE06-D3(BJ)": -0.63, "rev-vdW-DF2": -0.64, "RPBE": -0.43, "ωB97M-V on a cluster": -0.63}], "agreement": {"margin": 0.03, "all methods but CCSD(T) on a cluster and RPBE and ωB97M-V on a cluster": {"on_each_member's_sign": {"agree": 2, "disagree": 0}, "on_each_pair's_order": {"agree": 0, "disagree": 0, "too_close_to_tell": 1}}, "all methods": {"on_each_member's_sign": {"agree": 2, "disagree": 0}, "on_each_pair's_order": {"agree": 0, "disagree": 0, "too_close_to_tell": 1}}, "HSE06-D3(BJ) against r²SCAN+rVV10": {"on_each_member's_sign": {"agree": 2, "disagree": 0}, "on_each_pair's_order": {"agree": 0, "disagree": 0, "too_close_to_tell": 1}, "mean_difference": 0.055, "mean_absolute_difference_as_percent_of_the_mean_size": 7.9, "mean_absolute_difference_in_changes_between_members_as_percent_of_their_mean_size": null}, "rev-vdW-DF2 against r²SCAN+rVV10": {"on_each_member's_sign": {"agree": 2, "disagree": 0}, "on_each_pair's_order": {"agree": 0, "disagree": 0, "too_close_to_tell": 1}, "mean_difference": 0.05, "mean_absolute_difference_as_percent_of_the_mean_size": 7.2, "mean_absolute_difference_in_changes_between_members_as_percent_of_their_mean_size": null}, "CCSD(T) on a cluster against r²SCAN+rVV10": {"on_each_member's_sign": {"agree": 2, "disagree": 0}, "on_each_pair's_order": {"agree": 0, "disagree": 0, "too_close_to_tell": 1}, "mean_difference": 0.07, "mean_absolute_difference_as_percent_of_the_mean_size": 10.1, "mean_absolute_difference_in_changes_between_members_as_percent_of_their_mean_size": null}, "RPBE against r²SCAN+rVV10": {"on_each_member's_sign": {"agree": 2, "disagree": 0}, "on_each_pair's_order": {"agree": 0, "disagree": 0, "too_close_to_tell": 1}, "mean_difference": 0.265, "mean_absolute_difference_as_percent_of_the_mean_size": 38.1, "mean_absolute_difference_in_changes_between_members_as_percent_of_their_mean_size": null}, "ωB97M-V on a cluster against r²SCAN+rVV10": {"on_each_member's_sign": {"agree": 2, "disagree": 0}, "on_each_pair's_order": {"agree": 0, "disagree": 0, "too_close_to_tell": 1}, "mean_difference": 0.05, "mean_absolute_difference_as_percent_of_the_mean_size": 7.2, "mean_absolute_difference_in_changes_between_members_as_percent_of_their_mean_size": null}}}, {"quantity": "the reaction energy, in eV", "methods_and_checks": ["Plane-wave PAW DFT on slabs in VASP 6.6.1, with no zero-point terms. A learned potential proposed the structures, r²SCAN+rVV10 converged them, and any other method is a single point on those. Where 17 saddles from the same search were set against experiments, mostly for small molecules on silicon and metals, r²SCAN+rVV10's energy from the gas was off by 0.38 eV on average (70% of their mean size), and too low in 16. Against seven measured activation energies of eliminations from silanes, halodisilanes and germanes in the gas, r²SCAN+rVV10 with zero-point terms was off by 0.18 eV on average (8%), and missed our mark on the changes between like reactions (0.28 eV off, or about 100% of their mean size). On those molecules ωB97M-V (7%) and CCSD(T) (5%) met our marks. The highest step of one atom's removal didn't predict the measured activation energies of eight whole etches of Si and SiO₂, and missed our mark. Three of those, all by halogens or their atoms, had a stage for which no path to a stable product was found, and the other five were off by 0.8 eV on average (about 80%). These checks, and any counts of repeated searches, are from calculations in our DFT code, another code. The quickest 26 of 28 steps that were searched afresh in both codes had the same sort of outcome, though in one a search found only a part of the path. Their r²SCAN+rVV10 barriers and other energies differed by a mean 0.018 eV (under 2%), and by at most 0.05 eV but for two reaction energies (0.13 and 0.28 eV), whose searches probably found different products. The other 2 weren't compared. RPBE has no dispersion term, so can put a state that dispersion binds, as it does a large adsorbed molecule, far too high. The methods' agreement is therefore also counted without it. A value “on a cluster” is a hybrid's on the slab, corrected to the named method on a cluster that is cut from it, and so isn't independent of that hybrid's."], "members": [{"member": "(NH₂)", "note": "Its own record lists a doubt. It's to the lowest product found, which is at another bond or site than the path. The path's own is +0.11 eV in r²SCAN+rVV10.", "r²SCAN+rVV10": -0.58, "HSE06-D3(BJ)": -0.43, "rev-vdW-DF2": -0.47, "RPBE": -0.14}, {"member": "F", "note": "Its own record lists a doubt. It's to the lowest product found, which is at another bond or site than the path. The path's own is +0.03 eV in r²SCAN+rVV10.", "r²SCAN+rVV10": -0.51, "HSE06-D3(BJ)": -0.37, "rev-vdW-DF2": -0.42, "RPBE": -0.11}], "agreement": {"margin": 0.03, "all methods but RPBE": {"on_each_member's_sign": {"agree": 2, "disagree": 0}, "on_each_pair's_order": {"agree": 1, "disagree": 0}}, "all methods": {"on_each_member's_sign": {"agree": 2, "disagree": 0}, "on_each_pair's_order": {"agree": 0, "disagree": 0, "too_close_to_tell": 1}}, "HSE06-D3(BJ) against r²SCAN+rVV10": {"on_each_member's_sign": {"agree": 2, "disagree": 0}, "on_each_pair's_order": {"agree": 1, "disagree": 0}, "mean_difference": 0.145, "mean_absolute_difference_as_percent_of_the_mean_size": 26.6, "mean_absolute_difference_in_changes_between_members_as_percent_of_their_mean_size": 14.3}, "rev-vdW-DF2 against r²SCAN+rVV10": {"on_each_member's_sign": {"agree": 2, "disagree": 0}, "on_each_pair's_order": {"agree": 1, "disagree": 0}, "mean_difference": 0.1, "mean_absolute_difference_as_percent_of_the_mean_size": 18.3, "mean_absolute_difference_in_changes_between_members_as_percent_of_their_mean_size": 28.6}, "RPBE against r²SCAN+rVV10": {"on_each_member's_sign": {"agree": 2, "disagree": 0}, "on_each_pair's_order": {"agree": 0, "disagree": 0, "too_close_to_tell": 1}, "mean_difference": 0.42, "mean_absolute_difference_as_percent_of_the_mean_size": 77.1, "mean_absolute_difference_in_changes_between_members_as_percent_of_their_mean_size": 57.1}}}]}